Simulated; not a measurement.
{"formula": "YCrAl5", "space_group": "P4/mmm", "property": "magnetic moments under pressure", "method": {"name": "r²SCAN, from cells of slightly less and more volume with the shape and atoms relaxed, at 0 K", "program": "dft", "known_error": "In our tests of r²SCAN on three strongly magnetic metals, the net moment's fall with pressure was within 12% of the measured one in two of them, but three times too small in YFe₂, and in 29 crystals whose d ln m/d ln V was 1 or more, another meta-GGA found no magnetic order in half, and typically differed by a factor of two in the rest."}, "notes": ["The remaining notes are on the crystal's structure and ground state.", "r²SCAN puts the magnetic metals Cr, Fe and Co too low in energy beside many of their compounds, so one that has been made can seem unstable, most of all where that element is among its competing phases.", "r²SCAN can give a metal moments that are too large, or that the real one lacks, and can choose the wrong order."], "structure": {"cell": {"a": 4.32, "c": 6.968}, "sites": [["Y", "1a", 0, 0, 0], ["Cr", "1b", 0, 0, 0.5], ["Al", "1c", 0.5, 0.5, 0], ["Al", "4i", 0, 0.5, 0.3017]], "relaxed_in": "r²SCAN", "starting_structure": "a calculated one from the Alexandria database"}, "values": {"log_moment_slope_with_log_volume": 0.95, "hydrostatic_bulk_modulus_GPa": 81.2}, "ground_state": {"method": "r²SCAN", "program": "dft", "energy_above_hull_meV_per_atom": 115, "magnetic_order": "ferromagnetic"}, "notes_on_the_results": {"notes": ["With 2% less and more volume (steps of 0.02 in ln V), and the shape and atoms relaxed, in the same magnetic order, the pressure changes by +1.69 and −1.56 GPa, which is a bulk modulus of 81.2 GPa. Each 1% of volume changes a by 0.36% and c by 0.27%.", "The integral of the spin density's size, which is 0.57 μB per atom, changes by −1.91% when squeezed and by +1.90% when stretched, so d ln m/d ln V is 0.95. The net moment changes by −0.034 and +0.034 μB per formula unit."]}, "run_times": {"this_property": ["r²SCAN relaxation in a fixed cell, 5 runs (7 atoms, 640 k-points, spin-polarised): from 5 s (1 step) to 16 s (3 steps) on 16 vCPUs, summing to 48 s."]}}